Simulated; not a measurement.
{"formula": "Ca2IrC2", "space_group": "P-3m1", "property": "electric field gradients and quadrupole couplings", "method": {"name": "r²SCAN", "program": "dft", "known_error": "These runs use's own PAW data, which differ from the ground state's."}, "notes": ["The gradients are for atoms at rest. Vzz is the tensor's principal value of largest size. A coupling is the size of eQVzz/h, for the isotope's tabulated quadrupole moment Q (Stone, IAEA, INDC(NDS)-0833, 2021).", "Spin–orbit coupling is left out, which can move the gradients at and beside Ir. In our tests it moved some heavy elements' by next to nothing, and Bi's in Bi₂Se₃ by over half."], "caution": "Some of these results are doubtful; see the notes after them.", "structure": {"cell": {"a": 4.49, "c": 5.282}, "sites": [["Ca", "2d", "1/3", "2/3", 0.2484], ["Ir", "1a", 0, 0, 0], ["C", "2c", 0, 0, 0.3759]], "relaxed_in": "r²SCAN", "starting_structure": "a guess, made by putting other elements into another crystal's structure, and relaxing or resizing it with learned potentials"}, "values": {"sites": {"Ca": {"Vzz_1e21_V_per_m2": 3.42, "asymmetry": 0.0, "isotope": "43Ca", "quadrupole_coupling_size_MHz": 3.37, "highest_NQR_line_MHz": 0.723}, "Ir": {"Vzz_1e21_V_per_m2": -66.9, "asymmetry": 0.0, "Vzz_axis": "along c (towards a neighbouring C)", "isotope": "191Ir", "quadrupole_coupling_size_MHz": 1321, "highest_NQR_line_MHz": 660}, "C": {"Vzz_1e21_V_per_m2": -4.19, "asymmetry": 0.0}}}, "ground_state": {"method": "r²SCAN", "program": "dft", "energy_above_hull_meV_per_atom": 0, "magnetic_order": "none"}, "notes_on_the_results": {"notes": ["By Löwdin's projections in the DFT code, Ir's d orbitals hold 8.08 electrons, and dxy + dx²−y² − (dxz + dyz)/2 − dz² is +0.60, with z along the axis of Vzz. These counts move charge from anions to cations, so they compare only between sites with like neighbours, and to about 0.03 electron. A positive imbalance makes Vzz more positive, but uneven p orbitals, which aren't counted, often outweigh it.", "The gradient at Ir is less sure than the known error says.", "At Ca and C, a coarser mesh of k-points may change the gradient by up to a quarter, or by 0.04 × 10²¹ V/m² where it is small.", "The remaining notes are on the crystal's structure and ground state.", "The crystal's relaxation began in space group C2/c with 10 atoms in the primitive cell, and ended within 0.03 Å of the higher symmetry of space group P-3m1."]}, "run_times": {"this_property": ["r²SCAN single point with electric field gradients (5 atoms, 5,184 k-points): 41 s on 4 vCPUs (Intel Xeon).", "r²SCAN single point with electric field gradients on a coarser k-mesh as a check (5 atoms, 2,304 k-points): 22 s on 4 vCPUs (Intel Xeon).", "r²SCAN single point (5 atoms, 1,152 k-points): 10 s on 4 vCPUs (AMD EPYC).", "Together these used 4.9 vCPU-minutes."]}}